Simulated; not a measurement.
{"formula": "CsCu2AuS2", "space_group": "C2/m", "property": "relaxed structure and formation energy", "method": {"name": "r²SCAN+rVV10", "program": "dft"}, "notes": ["A learned potential took the relaxation's first steps, and DFT finished it. No distortion of lower symmetry was looked for, except any that an order of spins or orbitals brings, so the crystal may be unstable against one.", "The values with spin–orbit coupling rest on a further run, with no atom moved. All the others leave it out.", "The hull is built from a list of measured and predicted phases of these elements, in the same method. Most of those were relaxed by a learned potential and then loosely by DFT, which in a few left the potential's cell as it was.", "In our tests the cohesive energies of 22 transition metals missed by 0.4 eV per atom on average, and a compound carries its elements' errors in proportion.", "The formation energy is relative to bcc Cs, fcc Cu, fcc Au and orthorhombic S₈.", "Our list of phases has no other structure of this formula, so none was compared.", "r²SCAN+rVV10 puts Cu's and Ag's filled d levels too high, so such a compound's gap is typically 0.6 to 1.1 eV too narrow, and can close."], "values": {"formation_energy_eV_per_atom": -0.576, "energy_above_hull_meV_per_atom": 29, "cohesive_energy_eV_per_atom": 3.74, "band_gap_eV": 1.51, "gap_is_direct": false, "least_direct_gap_eV": 1.98, "density_g_per_cm3": 5.41, "volume_Å3_per_atom": 26.67, "magnetic_order": "none", "formation_energy_with_spin_orbit_eV_per_atom": -0.572, "band_gap_with_spin_orbit_eV": 1.45, "least_direct_gap_with_spin_orbit_eV": 1.9, "dimensions_of_bonding": 3, "is_polar": false, "nearest_neighbours_Å": {"Cu–S": 2.16, "Au–S": 2.35, "Cs–S": 3.52}, "neighbours": {"Cs": "6 S at 3.52 Å", "Cu": "2 S at 2.16 Å (180° apart), 2 Cu at 2.65 Å and 2 Au at 2.81 Å", "Au": "2 S at 2.35 Å (180° apart) and 4 Cu at 2.81 Å", "S": "2 Cu at 2.16 Å, 1 Au at 2.35 Å and 3 Cs at 3.52 Å [SCu₂AuCs₃ octahedron, angles 76 to 106°]"}, "lowest_mixture_of_other_formulas": [{"formula": "CsCu2S2", "space_group": "I4/mmm", "share_of_atoms": 0.833, "formation_energy_eV_per_atom": -0.726, "structure_is_by_analogy": true}, {"formula": "Au", "share_of_atoms": 0.167}], "energy_above_that_mixture_meV_per_atom": 29}, "structure": {"cell": {"a": 9.903, "b": 5.308, "c": 6.088, "beta": 89.97}, "sites": [["Cs", "2a", 0, 0, 0], ["Cu", "4f", 0.25, 0.25, 0.5], ["Au", "2d", 0, 0.5, 0.5], ["S", "4i", 0.3213, 0, 0.7539]], "relaxed_in": "r²SCAN+rVV10", "before_relaxation": {"source": "a calculated one from the Open Quantum Materials Database", "space_group": "C2/m", "cell": {"a": 10.282, "b": 5.52, "c": 5.943, "beta": 90.15}, "sites": [["Cs", "2a", 0, 0, 0], ["Cu", "4f", 0.25, 0.25, 0.5], ["Au", "2d", 0, 0.5, 0.5], ["S", "4i", 0.3235, 0, 0.7525]]}}, "notes_on_the_results": {"notes": ["The relaxed crystal is itself among the listed phases, one from OQMD.", "No moments survive from a start with parallel spins.", "The band gap is indirect, from the zone-boundary point k = (0, 0, 0.5) to the zone-boundary point k = (0.5, 0.5, 0). The least direct gap lies at a point near k = (0.01, 0, 0.19). Here k is in the reciprocal axes of the conventional cell."], "on_the_method": {"known_error": "On compounds with a large volume per atom in our tests, it missed measured formation enthalpies by 0.06 eV per atom and volumes by 1.7% on average. Its competing phases and elements may have used any of our builds. Put on one zero, their energies agreed within 0.13 meV per atom in nine of ten, but about one magnetic run in fifty ended in another state."}}, "run_times": {"relaxation_and_ground_state": ["The learned potential PET-MAD, first guess at the structure, which DFT may not use (6 atoms): 16 s on 4 vCPUs (AMD EPYC).", "r²SCAN+rVV10 single point, 3 runs (6 atoms): from 6 s (48 k-points) to 20 s (60 k-points, spin-polarised) on 4 vCPUs (Intel Xeon), summing to 41 s.", "r²SCAN+rVV10 relaxation (6 atoms, 60 k-points, 7 steps): 21 s on 4 vCPUs (Intel Xeon).", "r²SCAN+rVV10 single point with band energies, 4 runs (6 atoms, 60 k-points): from 8 s (bands at 10 k-points) to 17 s (bands at 113 k-points) on 4 vCPUs (Intel Xeon), summing to 47 s.", "r²SCAN+rVV10+SOC single point with band energies (6 atoms, 48 k-points, bands at 11 k-points): 3 s on 16 vCPUs (AMD EPYC).", "Together these used 9.1 vCPU-minutes."]}}